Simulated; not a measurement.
{"material": "amorphous Zn₀.₈Ta₀.₂O₁.₃ on InSb", "family": "amorphous insulators on silicon, germanium and other cubic channels", "design": {"channel": "InSb", "host": "Zn", "guest": "Ta", "share": 0.2, "nitrogen": 0}, "what": "one periodic stack of amorphous Zn₀.₈Ta₀.₂O₁.₃ and InSb(001), with two interfaces", "formula": "In48Ta18Zn72O129Sb40", "method": "A stack is periodic, with two abrupt interfaces on InSb(001), and has no native oxide, interlayer, hydrogen or fixed charge. Both of the channel's faces end in In. The insulator has just enough extra anions to take the electrons of the faces' cut bonds. The insulator was melted and quenched between the faces by the learned potential PET-MAD, with every mass set to 25 u, under restraints that keep the channel whole, its back bonds free of anions, the anions apart and the film unpolarised. Then r²SCAN relaxed it for up to about eight steps at one k-point, with the channel's inner planes held, and lined up the two sides by the potentials at their atoms. The insulator's edges are medians over 6 cells of the glass alone, which PET-MAD quenched and r²SCAN relaxed. They are from PBE0 with 1/ε∞ of exact exchange, in one snapshot of PET-MAD's zero-point and 300 K vibrations. The channel's edges are HSE06's at r²SCAN's lattice, with the valence edge raised as spin–orbit coupling raises r²SCAN's. The code is our DFT code, but for the channel's lattice and spin–orbit shift and the glass's ε∞, which are VASP's.", "check_against_measurements": {"summary": "This method failed its check, against internal photoemission from one group on 12 channels and photoemission from seven groups on silicon. Between channels, a change in the insulator's conduction edge over the channel's valence edge was 0.68 eV off (root mean square), where 0.5 was allowed and predicting no change gives 0.70. A change of insulator was 0.69 eV off for electrons, against 0.64, and 0.87 for holes, against 0.92. Without silica, both were about twice as far off as predicting no change. Against internal photoemission, the conduction edges of insulators other than silica lay 0.5 eV too low on silicon, on average, and 0.5 eV too high on germanium. Barriers for holes were 0.7 eV too high on average, and Al₂O₃'s and HfO₂'s on silicon 0.9 to 2.3 eV too high. Nine of the alloy channels weren't compared, SiGe among them. The channel's gap, which the barrier for electrons subtracts, is unchecked, as are the density, the permittivity and the bonds.", "properties": {}}, "caveats": ["The potential feels no long-range field, and it sets where the ions near the interface end up, and so the interface's dipole. Melting eight pairs again in r²SCAN moved their mean barriers by up to 0.7 eV, and the standard errors leave that out.", "A stack has a gap if r²SCAN gives it over 0.3 eV at its one k-point. The others are averaged in, and the mean is unsound if they are the majority.", "By our own rule, a cell is partly crystallised if its cations' strongest Bragg peak is over half a perfect crystal's. Glassy ones have 0.15 to 0.4 of it, and some lie between.", "The hybrid's gaps of these glasses can miss those of real films by about 2 eV either way. Silica's is 9.9 eV against a measured 8.9 (Afanas'ev and Stesmans, 2000)."], "caution": "Some of these results are doubtful; see the notes after them.", "this_stack": {"electron_barrier_ev": 1.707, "hole_barrier_ev": 2.542, "r2scan_gap_at_one_k_point_ev": 0.771}, "mean_of_all_stacks": {"electron_barrier_ev": 1.442, "hole_barrier_ev": 2.807, "percent_with_a_gap": 100.0}, "partly_crystallised": false, "strongest_bragg_peak_of_the_cations": 0.212, "mean_atom_of_the_channel_faces": {"bonds_to_insulator_anions": 2.562, "bonds_to_insulator_cations": 0.688, "bonds_along_the_face": 0.0, "share_with_under_four_bonds": 0.0}, "largest_force_left_ev_angstrom": 0.467, "quench_ps": 15.6, "structure_from_learned_potential": {"lattice_angstrom": [[13.113, 0.0, 0.0], [0.0, 13.113, 0.0], [0.0, 0.0, 34.365]], "sites_fractional": [["In", 0.0256, 0.9917, 0.4864], ["In", 0.2362, 0.2195, 0.4855], ["In", 0.0359, 0.5177, 0.4672], ["In", 0.2006, 0.7832, 0.4833], ["In", 0.5327, 0.0188, 0.4814], ["In", 0.7799, 0.3132, 0.4844], ["In", 0.4621, 0.4855, 0.468], ["In", 0.775, 0.7604, 0.4639], ["Sb", 0.1401, 0.36, 0.4285], ["Sb", 0.3826, 0.1225, 0.4344], ["Sb", 0.1214, 0.8944, 0.4218], ["Sb", 0.3512, 0.6436, 0.4339], ["Sb", 0.6218, 0.377, 0.4301], ["Sb", 0.88, 0.1381, 0.4396], ["Sb", 0.6195, 0.8734, 0.4263], ["Sb", 0.8838, 0.6149, 0.4203], ["In", 0.9967, 0.2467, 0.3837], ["In", 0.2629, 0.0105, 0.3806], ["In", 0.0031, 0.7541, 0.3791], ["In", 0.2549, 0.5034, 0.3825], ["In", 0.4992, 0.2475, 0.3824], ["In", 0.755, 0.0083, 0.3862], ["In", 0.4928, 0.7442, 0.3826], ["In", 0.7442, 0.4942, 0.3794], ["Sb", 0.125, 0.125, 0.3339], ["Sb", 0.375, 0.375, 0.3339], ["Sb", 0.125, 0.625, 0.3339], ["Sb", 0.375, 0.875, 0.3339], ["Sb", 0.625, 0.125, 0.3339], ["Sb", 0.875, 0.375, 0.3339], ["Sb", 0.625, 0.625, 0.3339], ["Sb", 0.875, 0.875, 0.3339], ["In", 0.0, 0.0, 0.2862], ["In", 0.25, 0.25, 0.2862], ["In", 0.0, 0.5, 0.2862], ["In", 0.25, 0.75, 0.2862], ["In", 0.5, 0.0, 0.2862], ["In", 0.75, 0.25, 0.2862], ["In", 0.5, 0.5, 0.2862], ["In", 0.75, 0.75, 0.2862], ["Sb", 0.125, 0.375, 0.2385], ["Sb", 0.375, 0.125, 0.2385], ["Sb", 0.125, 0.875, 0.2385], ["Sb", 0.375, 0.625, 0.2385], ["Sb", 0.625, 0.375, 0.2385], ["Sb", 0.875, 0.125, 0.2385], ["Sb", 0.625, 0.875, 0.2385], ["Sb", 0.875, 0.625, 0.2385], ["In", 0.0, 0.25, 0.1908], ["In", 0.25, 0.0, 0.1908], ["In", 0.0, 0.75, 0.1908], ["In", 0.25, 0.5, 0.1908], ["In", 0.5, 0.25, 0.1908], ["In", 0.75, 0.0, 0.1908], ["In", 0.5, 0.75, 0.1908], ["In", 0.75, 0.5, 0.1908], ["Sb", 0.125, 0.125, 0.1431], ["Sb", 0.375, 0.375, 0.1431], ["Sb", 0.125, 0.625, 0.1431], ["Sb", 0.375, 0.875, 0.1431], ["Sb", 0.625, 0.125, 0.1431], ["Sb", 0.875, 0.375, 0.1431], ["Sb", 0.625, 0.625, 0.1431], ["Sb", 0.875, 0.875, 0.1431], ["In", 0.005, 0.0009, 0.094], ["In", 0.2541, 0.2451, 0.0957], ["In", 0.9981, 0.5033, 0.0935], ["In", 0.2477, 0.75, 0.0949], ["In", 0.5004, 0.0007, 0.0984], ["In", 0.7498, 0.2548, 0.0944], ["In", 0.4929, 0.5066, 0.0947], ["In", 0.757, 0.7423, 0.0956], ["Sb", 0.1237, 0.364, 0.0486], ["Sb", 0.3825, 0.1172, 0.0479], ["Sb", 0.1396, 0.8841, 0.046], ["Sb", 0.3561, 0.6152, 0.0475], ["Sb", 0.6283, 0.3899, 0.0494], ["Sb", 0.8785, 0.1292, 0.0483], ["Sb", 0.6331, 0.8821, 0.0547], ["Sb", 0.8657, 0.6179, 0.0417], ["In", 0.9869, 0.2595, 0.9962], ["In", 0.296, 0.9768, 0.9944], ["In", 0.972, 0.7882, 0.0123], ["In", 0.2683, 0.4123, 0.9932], ["In", 0.538, 0.2231, 0.0103], ["In", 0.7455, 0.0032, 0.0036], ["In", 0.4967, 0.7596, 0.0167], ["In", 0.7066, 0.53, 0.989], ["O", 0.6793, 0.152, 0.988], ["Zn", 0.2891, 0.1847, 0.7514], ["Zn", 0.0171, 0.3629, 0.5294], ["O", 0.8533, 0.3898, 0.8919], ["O", 0.5193, 0.7636, 0.7912], ["Ta", 0.197, 0.157, 0.9417], ["Zn", 0.5916, 0.4802, 0.6484], ["Ta", 0.0354, 0.2507, 0.7392], ["O", 0.3328, 0.8258, 0.8165], ["O", 0.3394, 0.435, 0.718], ["O", 0.0381, 0.9916, 0.8222], ["O", 0.6592, 0.6084, 0.6588], ["Zn", 0.005, 0.4163, 0.6458], ["Zn", 0.4378, 0.3803, 0.835], ["Zn", 0.8683, 0.1079, 0.9011], ["O", 0.3113, 0.6089, 0.7832], ["O", 0.5768, 0.1601, 0.6913], ["O", 0.8569, 0.702, 0.7319], ["Ta", 0.6772, 0.2734, 0.695], ["O", 0.9703, 0.3936, 0.9597], ["Zn", 0.7242, 0.9409, 0.6115], ["O", 0.8645, 0.9502, 0.6258], ["O", 0.2558, 0.827, 0.6949], ["Zn", 0.7845, 0.5396, 0.6376], ["O", 0.8412, 0.9225, 0.7181], ["Zn", 0.5826, 0.4303, 0.7648], ["O", 0.5638, 0.474, 0.9072], ["O", 0.3717, 0.3729, 0.494], ["Zn", 0.3534, 0.9646, 0.7943], ["O", 0.1563, 0.4831, 0.791], ["Zn", 0.1154, 0.8175, 0.7114], ["O", 0.1033, 0.7182, 0.8052], ["O", 0.0129, 0.2324, 0.5466], ["O", 0.4187, 0.4384, 0.9793], ["O", 0.6771, 0.6167, 0.5573], ["O", 0.8945, 0.8133, 0.8128], ["Zn", 0.3682, 0.0507, 0.6314], ["O", 0.3064, 0.9958, 0.5774], ["O", 0.3125, 0.2955, 0.7959], ["O", 0.2792, 0.801, 0.537], ["Zn", 0.1561, 0.9279, 0.9034], ["O", 0.341, 0.338, 0.6377], ["Ta", 0.9697, 0.3175, 0.908], ["O", 0.4624, 0.1295, 0.7768], ["Zn", 0.2229, 0.7598, 0.8416], ["Zn", 0.2679, 0.4508, 0.6672], ["O", 0.7035, 0.4436, 0.6031], ["Zn", 0.1984, 0.5777, 0.6123], ["O", 0.9171, 0.5302, 0.6668], ["Zn", 0.7743, 0.3135, 0.5958], ["Ta", 0.3766, 0.8626, 0.5744], ["O", 0.5419, 0.2418, 0.9481], ["O", 0.1739, 0.2781, 0.7343], ["Zn", 0.9676, 0.9812, 0.7302], ["O", 0.3399, 0.4622, 0.8722], ["Zn", 0.5766, 0.6894, 0.6165], ["O", 0.4951, 0.6733, 0.854], ["Zn", 0.617, 0.1151, 0.6327], ["O", 0.7206, 0.227, 0.6371], ["O", 0.9551, 0.5131, 0.7413], ["Ta", 0.3482, 0.7326, 0.6695], ["Zn", 0.4806, 0.297, 0.6161], ["O", 0.0908, 0.9464, 0.5982], ["Zn", 0.0075, 0.4567, 0.7914], ["O", 0.2836, 0.2668, 0.5468], ["Zn", 0.8046, 0.8146, 0.7606], ["O", 0.2806, 0.5494, 0.5628], ["Zn", 0.2321, 0.3791, 0.9043], ["Zn", 0.4155, 0.3203, 0.6913], ["Zn", 0.0842, 0.7408, 0.9201], ["Zn", 0.8708, 0.4255, 0.7118], ["O", 0.2639, 0.2848, 0.9547], ["Zn", 0.4638, 0.5649, 0.8874], ["Zn", 0.5069, 0.3807, 0.9429], ["O", 0.7067, 0.3765, 0.9573], ["O", 0.3174, 0.0567, 0.9394], ["O", 0.2988, 0.6051, 0.6537], ["O", 0.9198, 0.3178, 0.619], ["O", 0.6566, 0.9822, 0.6601], ["O", 0.5302, 0.3508, 0.5667], ["Zn", 0.5847, 0.8293, 0.544], ["O", 0.0511, 0.936, 0.6817], ["O", 0.4769, 0.744, 0.5691], ["O", 0.3907, 0.6449, 0.9305], ["Zn", 0.5029, 0.089, 0.8272], ["O", 0.8453, 0.6652, 0.5142], ["O", 0.7516, 0.3974, 0.6854], ["O", 0.5487, 0.3504, 0.6661], ["O", 0.3393, 0.0597, 0.8419], ["Zn", 0.0556, 0.4973, 0.9383], ["Zn", 0.972, 0.7656, 0.5123], ["O", 0.7758, 0.2426, 0.5428], ["Ta", 0.4882, 0.0825, 0.7252], ["O", 0.9461, 0.5433, 0.8286], ["Zn", 0.8943, 0.1582, 0.5357], ["O", 0.4881, 0.7587, 0.657], ["O", 0.1716, 0.0959, 0.9884], ["Zn", 0.0577, 0.6039, 0.8521], ["O", 0.4435, 0.9354, 0.7471], ["Zn", 0.413, 0.5499, 0.7442], ["Zn", 0.7365, 0.0271, 0.7049], ["Zn", 0.1659, 0.6223, 0.7672], ["Zn", 0.1952, 0.0727, 0.5568], ["Zn", 0.027, 0.2246, 0.6016], ["Zn", 0.6418, 0.9837, 0.9011], ["Zn", 0.6132, 0.6661, 0.7072], ["Zn", 0.8972, 0.8673, 0.6683], ["O", 0.0862, 0.8644, 0.5204], ["O", 0.521, 0.5484, 0.602], ["O", 0.0854, 0.6613, 0.4949], ["O", 0.8596, 0.2264, 0.9458], ["O", 0.1628, 0.1595, 0.8149], ["O", 0.712, 0.4929, 0.8471], ["O", 0.0794, 0.3934, 0.8892], ["Ta", 0.2903, 0.1971, 0.8374], ["O", 0.3906, 0.6892, 0.7199], ["Zn", 0.2988, 0.9652, 0.7076], ["O", 0.564, 0.5676, 0.7438], ["Zn", 0.7926, 0.9517, 0.5058], ["O", 0.6858, 0.7952, 0.5988], ["Zn", 0.9768, 0.6993, 0.6093], ["Zn", 0.8711, 0.6453, 0.9158], ["O", 0.5108, 0.941, 0.8167], ["Zn", 0.539, 0.2119, 0.8915], ["Zn", 0.5803, 0.6183, 0.8046], ["O", 0.9135, 0.7935, 0.5676], ["O", 0.7167, 0.6775, 0.809], ["O", 0.5286, 0.0663, 0.8827], ["Zn", 0.7435, 0.795, 0.8425], ["Ta", 0.604, 0.4775, 0.5592], ["O", 0.6199, 0.0197, 0.7421], ["O", 0.8503, 0.6262, 0.5992], ["O", 0.626, 0.8038, 0.7229], ["Ta", 0.7126, 0.4424, 0.8962], ["O", 0.3868, 0.1899, 0.7109], ["O", 0.9132, 0.0171, 0.5339], ["O", 0.7023, 0.4371, 0.5197], ["O", 0.7854, 0.1744, 0.7063], ["O", 0.9094, 0.4219, 0.4974], ["O", 0.8174, 0.7744, 0.8945], ["Zn", 0.2698, 0.4191, 0.5326], ["Zn", 0.148, 0.6012, 0.5404], ["O", 0.5041, 0.5358, 0.5239], ["Ta", 0.714, 0.2325, 0.9423], ["O", 0.1524, 0.0901, 0.5054], ["O", 0.023, 0.1089, 0.7439], ["O", 0.9572, 0.199, 0.8738], ["Zn", 0.9418, 0.936, 0.5796], ["Zn", 0.393, 0.0133, 0.8959], ["O", 0.6556, 0.0479, 0.5817], ["O", 0.3088, 0.7992, 0.6172], ["Ta", 0.4934, 0.8181, 0.8494], ["Zn", 0.2718, 0.5296, 0.8285], ["O", 0.634, 0.3136, 0.7445], ["Ta", 0.0284, 0.8469, 0.8135], ["O", 0.7226, 0.1134, 0.9076], ["Zn", 0.1263, 0.0408, 0.78], ["O", 0.5172, 0.1492, 0.5238], ["O", 0.7621, 0.5574, 0.9298], ["O", 0.2336, 0.0408, 0.6626], ["Zn", 0.2636, 0.2571, 0.6032], ["O", 0.4795, 0.9276, 0.5305], ["Zn", 0.2661, 0.5895, 0.9128], ["Zn", 0.5357, 0.9009, 0.6599], ["O", 0.3992, 0.8553, 0.9826], ["O", 0.201, 0.6281, 0.8656], ["O", 0.0618, 0.223, 0.9424], ["O", 0.6198, 0.8506, 0.8722], ["Ta", 0.8518, 0.8726, 0.9341], ["O", 0.6893, 0.0467, 0.4942], ["O", 0.469, 0.1503, 0.6127], ["O", 0.2368, 0.2391, 0.8841], ["O", 0.4989, 0.48, 0.8055], ["O", 0.203, 0.8162, 0.9337], ["Zn", 0.8139, 0.583, 0.8219], ["O", 0.1119, 0.683, 0.5877], ["O", 0.0936, 0.8295, 0.8661], ["O", 0.8933, 0.8646, 0.4788], ["O", 0.4062, 0.864, 0.8901], ["O", 0.9982, 0.1288, 0.6493], ["O", 0.2581, 0.0353, 0.756], ["Zn", 0.5044, 0.0515, 0.5693], ["Zn", 0.0624, 0.111, 0.8551], ["O", 0.0139, 0.6137, 0.9083], ["Ta", 0.9568, 0.6333, 0.7066], ["O", 0.867, 0.8978, 0.9914], ["O", 0.7196, 0.9307, 0.9453], ["Zn", 0.6688, 0.1393, 0.5376], ["Ta", 0.7772, 0.7171, 0.5649], ["Zn", 0.4154, 0.6083, 0.5625], ["O", 0.0926, 0.6711, 0.7219], ["O", 0.1208, 0.46, 0.523], ["O", 0.7071, 0.8837, 0.7941], ["Ta", 0.1015, 0.0291, 0.6432], ["O", 0.5834, 0.6353, 0.9876], ["O", 0.9687, 0.3129, 0.6968], ["O", 0.14, 0.461, 0.6398], ["O", 0.9648, 0.7364, 0.6638], ["Zn", 0.8144, 0.5275, 0.5126], ["O", 0.9192, 0.9744, 0.9088], ["Zn", 0.4537, 0.5787, 0.9755], ["Zn", 0.3778, 0.7417, 0.7724], ["O", 0.2015, 0.4931, 0.9455], ["O", 0.1588, 0.1532, 0.6044], ["Zn", 0.4409, 0.2739, 0.5282], ["Zn", 0.1508, 0.8239, 0.5706], ["Ta", 0.5848, 0.8842, 0.7649], ["Zn", 0.2444, 0.3959, 0.7605], ["O", 0.4369, 0.2457, 0.8537], ["O", 0.0619, 0.8847, 0.7591], ["O", 0.7188, 0.8194, 0.5234], ["O", 0.4742, 0.9322, 0.608], ["Zn", 0.3509, 0.7901, 0.9361], ["O", 0.9595, 0.7715, 0.95], ["O", 0.1405, 0.0651, 0.8998], ["O", 0.9861, 0.314, 0.7818], ["Zn", 0.8736, 0.2106, 0.6611], ["O", 0.6661, 0.2977, 0.8912], ["O", 0.4302, 0.0016, 0.6809]]}, "structure_after_r2scan": {"lattice_angstrom": [[13.113, 0.0, 0.0], [0.0, 13.113, 0.0], [0.0, 0.0, 34.365]], "sites_fractional": [["In", 0.0054, 0.9934, 0.485], ["In", 0.2183, 0.2166, 0.4861], ["In", 0.0196, 0.517, 0.469], ["In", 0.1828, 0.7859, 0.4828], ["In", 0.5148, 0.0264, 0.4808], ["In", 0.7663, 0.3347, 0.4889], ["In", 0.4543, 0.489, 0.4687], ["In", 0.7676, 0.7555, 0.4599], ["Sb", 0.1308, 0.3621, 0.4306], ["Sb", 0.3709, 0.129, 0.4336], ["Sb", 0.1114, 0.8994, 0.421], ["Sb", 0.3441, 0.646, 0.434], ["Sb", 0.6154, 0.3809, 0.4313], ["Sb", 0.8695, 0.1456, 0.4407], ["Sb", 0.6096, 0.8732, 0.428], ["Sb", 0.8815, 0.6147, 0.4181], ["In", 0.9939, 0.2448, 0.3842], ["In", 0.2603, 0.0079, 0.3805], ["In", 0.0035, 0.7535, 0.3782], ["In", 0.2518, 0.5009, 0.3835], ["In", 0.4978, 0.2472, 0.3827], ["In", 0.7517, 0.0065, 0.3876], ["In", 0.4898, 0.7413, 0.3825], ["In", 0.7407, 0.4914, 0.3792], ["Sb", 0.125, 0.125, 0.3339], ["Sb", 0.375, 0.375, 0.3339], ["Sb", 0.125, 0.625, 0.3339], ["Sb", 0.375, 0.875, 0.3339], ["Sb", 0.625, 0.125, 0.3339], ["Sb", 0.875, 0.375, 0.3339], ["Sb", 0.625, 0.625, 0.3339], ["Sb", 0.875, 0.875, 0.3339], ["In", 0.0, 0.0, 0.2862], ["In", 0.25, 0.25, 0.2862], ["In", 0.0, 0.5, 0.2862], ["In", 0.25, 0.75, 0.2862], ["In", 0.5, 0.0, 0.2862], ["In", 0.75, 0.25, 0.2862], ["In", 0.5, 0.5, 0.2862], ["In", 0.75, 0.75, 0.2862], ["Sb", 0.125, 0.375, 0.2385], ["Sb", 0.375, 0.125, 0.2385], ["Sb", 0.125, 0.875, 0.2385], ["Sb", 0.375, 0.625, 0.2385], ["Sb", 0.625, 0.375, 0.2385], ["Sb", 0.875, 0.125, 0.2385], ["Sb", 0.625, 0.875, 0.2385], ["Sb", 0.875, 0.625, 0.2385], ["In", 0.0, 0.25, 0.1908], ["In", 0.25, 0.0, 0.1908], ["In", 0.0, 0.75, 0.1908], ["In", 0.25, 0.5, 0.1908], ["In", 0.5, 0.25, 0.1908], ["In", 0.75, 0.0, 0.1908], ["In", 0.5, 0.75, 0.1908], ["In", 0.75, 0.5, 0.1908], ["Sb", 0.125, 0.125, 0.1431], ["Sb", 0.375, 0.375, 0.1431], ["Sb", 0.125, 0.625, 0.1431], ["Sb", 0.375, 0.875, 0.1431], ["Sb", 0.625, 0.125, 0.1431], ["Sb", 0.875, 0.375, 0.1431], ["Sb", 0.625, 0.625, 0.1431], ["Sb", 0.875, 0.875, 0.1431], ["In", 0.002, 0.0029, 0.0939], ["In", 0.2516, 0.2464, 0.0958], ["In", 0.9942, 0.5057, 0.0927], ["In", 0.2411, 0.7568, 0.0957], ["In", 0.5, 0.9999, 0.0979], ["In", 0.7502, 0.2546, 0.0942], ["In", 0.4964, 0.503, 0.0955], ["In", 0.7557, 0.7418, 0.0946], ["Sb", 0.1182, 0.3623, 0.0482], ["Sb", 0.3763, 0.1145, 0.0478], ["Sb", 0.1306, 0.8822, 0.0444], ["Sb", 0.3531, 0.6136, 0.0512], ["Sb", 0.6252, 0.3857, 0.0467], ["Sb", 0.8712, 0.125, 0.0463], ["Sb", 0.6237, 0.8736, 0.0518], ["Sb", 0.8562, 0.6133, 0.0381], ["In", 0.9831, 0.2544, 0.9965], ["In", 0.2836, 0.9779, 0.9948], ["In", 0.966, 0.783, 0.0092], ["In", 0.2579, 0.3971, 0.9901], ["In", 0.5283, 0.2199, 0.0085], ["In", 0.7368, 0.9978, 0.0026], ["In", 0.4799, 0.7594, 0.0123], ["In", 0.6895, 0.5229, 0.9827], ["O", 0.6663, 0.1447, 0.9848], ["Zn", 0.2619, 0.1748, 0.7482], ["Zn", 0.0091, 0.3634, 0.5321], ["O", 0.8374, 0.3825, 0.8898], ["O", 0.506, 0.7504, 0.795], ["Ta", 0.1826, 0.148, 0.9391], ["Zn", 0.5987, 0.4692, 0.6594], ["Ta", 0.0145, 0.245, 0.7345], ["O", 0.3205, 0.815, 0.819], ["O", 0.3191, 0.4267, 0.715], ["O", 0.0254, 0.9835, 0.8218], ["O", 0.6558, 0.6053, 0.6592], ["Zn", 0.9878, 0.4133, 0.6431], ["Zn", 0.443, 0.4083, 0.8513], ["Zn", 0.858, 0.1021, 0.8982], ["O", 0.2967, 0.5966, 0.78], ["O", 0.5599, 0.1508, 0.6926], ["O", 0.8377, 0.6977, 0.7306], ["Ta", 0.6583, 0.263, 0.6984], ["O", 0.955, 0.3865, 0.9596], ["Zn", 0.7087, 0.9437, 0.6099], ["O", 0.849, 0.9606, 0.6251], ["O", 0.2378, 0.8196, 0.6935], ["Zn", 0.7741, 0.5485, 0.63], ["O", 0.8234, 0.9165, 0.7151], ["Zn", 0.5645, 0.422, 0.7668], ["O", 0.5397, 0.4611, 0.8973], ["O", 0.3615, 0.378, 0.4937], ["Zn", 0.3341, 0.9541, 0.7947], ["O", 0.1376, 0.478, 0.7856], ["Zn", 0.0986, 0.8151, 0.7111], ["O", 0.1062, 0.7309, 0.7963], ["O", 0.0003, 0.2292, 0.5445], ["O", 0.4098, 0.4258, 0.9797], ["O", 0.6579, 0.6252, 0.5623], ["O", 0.8811, 0.8023, 0.8099], ["Zn", 0.3521, 0.0504, 0.6322], ["O", 0.2905, 0.9962, 0.5784], ["O", 0.2925, 0.2824, 0.7895], ["O", 0.2581, 0.8035, 0.5373], ["Zn", 0.1244, 0.9173, 0.9022], ["O", 0.3251, 0.3313, 0.6366], ["Ta", 0.9537, 0.3121, 0.9074], ["O", 0.4558, 0.1229, 0.7774], ["Zn", 0.204, 0.7458, 0.8405], ["Zn", 0.2503, 0.4432, 0.6645], ["O", 0.6861, 0.4412, 0.6061], ["Zn", 0.1846, 0.5785, 0.6119], ["O", 0.8965, 0.5262, 0.6631], ["Zn", 0.756, 0.3119, 0.5964], ["Ta", 0.3583, 0.8621, 0.5745], ["O", 0.5279, 0.2365, 0.9464], ["O", 0.1527, 0.2715, 0.7282], ["Zn", 0.9489, 0.9791, 0.7255], ["O", 0.3054, 0.4509, 0.8693], ["Zn", 0.5705, 0.6844, 0.6189], ["O", 0.4966, 0.6705, 0.8628], ["Zn", 0.6, 0.1134, 0.6324], ["O", 0.7073, 0.2218, 0.6383], ["O", 0.9344, 0.5096, 0.7372], ["Ta", 0.3346, 0.7273, 0.6693], ["Zn", 0.4676, 0.297, 0.6166], ["O", 0.0744, 0.9501, 0.5955], ["Zn", 0.9894, 0.4529, 0.786], ["O", 0.2691, 0.2678, 0.545], ["Zn", 0.7935, 0.815, 0.7588], ["O", 0.2684, 0.5513, 0.5626], ["Zn", 0.2124, 0.3665, 0.9022], ["Zn", 0.3971, 0.3103, 0.6907], ["Zn", 0.0695, 0.723, 0.9142], ["Zn", 0.849, 0.4237, 0.7076], ["O", 0.252, 0.276, 0.9502], ["Zn", 0.5074, 0.6053, 0.9117], ["Zn", 0.5061, 0.3818, 0.943], ["O", 0.6816, 0.3727, 0.952], ["O", 0.3033, 0.0522, 0.9385], ["O", 0.2846, 0.6004, 0.6539], ["O", 0.904, 0.3145, 0.616], ["O", 0.6389, 0.9795, 0.6587], ["O", 0.5143, 0.3522, 0.5672], ["Zn", 0.5555, 0.8274, 0.5357], ["O", 0.0336, 0.9288, 0.6779], ["O", 0.4592, 0.7474, 0.5655], ["O", 0.3684, 0.6417, 0.9337], ["Zn", 0.4932, 0.0775, 0.8267], ["O", 0.8217, 0.6742, 0.5113], ["O", 0.7232, 0.3923, 0.688], ["O", 0.5324, 0.3401, 0.6675], ["O", 0.33, 0.0589, 0.8398], ["Zn", 0.0472, 0.4906, 0.9455], ["Zn", 0.9519, 0.7651, 0.5116], ["O", 0.7596, 0.2464, 0.5427], ["Ta", 0.4704, 0.0731, 0.7262], ["O", 0.937, 0.536, 0.8263], ["Zn", 0.8778, 0.1625, 0.5315], ["O", 0.4742, 0.754, 0.6561], ["O", 0.1559, 0.0953, 0.987], ["Zn", 0.044, 0.5408, 0.8621], ["O", 0.4275, 0.9269, 0.7488], ["Zn", 0.3956, 0.5433, 0.7385], ["Zn", 0.7183, 0.0207, 0.7038], ["Zn", 0.1501, 0.6182, 0.7633], ["Zn", 0.1756, 0.0649, 0.5562], ["Zn", 0.0107, 0.2206, 0.6], ["Zn", 0.6295, 0.9806, 0.9003], ["Zn", 0.6004, 0.6542, 0.7083], ["Zn", 0.8758, 0.8634, 0.6639], ["O", 0.0646, 0.8643, 0.5189], ["O", 0.5053, 0.5514, 0.6034], ["O", 0.071, 0.6626, 0.4949], ["O", 0.8423, 0.2253, 0.9431], ["O", 0.1524, 0.1507, 0.8122], ["O", 0.7007, 0.4733, 0.8396], ["O", 0.0587, 0.3958, 0.8866], ["Ta", 0.2819, 0.1974, 0.8344], ["O", 0.3772, 0.6892, 0.7202], ["Zn", 0.2811, 0.9565, 0.7062], ["O", 0.5423, 0.5366, 0.7317], ["Zn", 0.7731, 0.9546, 0.5042], ["O", 0.6873, 0.7915, 0.6066], ["Zn", 0.9594, 0.6892, 0.6053], ["Zn", 0.8519, 0.636, 0.9122], ["O", 0.499, 0.9311, 0.8171], ["Zn", 0.5112, 0.2096, 0.8908], ["Zn", 0.5701, 0.6062, 0.816], ["O", 0.8949, 0.7943, 0.5694], ["O", 0.7026, 0.6677, 0.8138], ["O", 0.5136, 0.0638, 0.8824], ["Zn", 0.7319, 0.7923, 0.8421], ["Ta", 0.586, 0.4805, 0.5627], ["O", 0.6034, 0.0051, 0.7409], ["O", 0.8461, 0.6049, 0.5849], ["O", 0.6074, 0.7892, 0.7248], ["Ta", 0.696, 0.4293, 0.8896], ["O", 0.3696, 0.1791, 0.7111], ["O", 0.8936, 0.0196, 0.5328], ["O", 0.695, 0.4498, 0.5257], ["O", 0.7693, 0.1674, 0.7075], ["O", 0.8993, 0.4324, 0.5034], ["O", 0.804, 0.7683, 0.8942], ["Zn", 0.2584, 0.4215, 0.5317], ["Zn", 0.1383, 0.6034, 0.5394], ["O", 0.494, 0.5387, 0.5245], ["Ta", 0.6979, 0.223, 0.9389], ["O", 0.1384, 0.0851, 0.5042], ["O", 0.0048, 0.1037, 0.7419], ["O", 0.9468, 0.1958, 0.8724], ["Zn", 0.9233, 0.9399, 0.5784], ["Zn", 0.3764, 0.0087, 0.8944], ["O", 0.6389, 0.05, 0.5807], ["O", 0.2965, 0.7966, 0.6175], ["Ta", 0.4808, 0.8126, 0.8516], ["Zn", 0.2504, 0.5189, 0.8243], ["O", 0.6169, 0.3017, 0.7477], ["Ta", 0.0149, 0.8403, 0.8108], ["O", 0.7123, 0.1076, 0.904], ["Zn", 0.1078, 0.0348, 0.7778], ["O", 0.5019, 0.1527, 0.5242], ["O", 0.7365, 0.5502, 0.9217], ["O", 0.2159, 0.0385, 0.6625], ["Zn", 0.25, 0.2511, 0.6012], ["O", 0.4568, 0.9327, 0.5277], ["Zn", 0.2687, 0.5676, 0.9058], ["Zn", 0.5197, 0.8966, 0.6577], ["O", 0.3806, 0.8525, 0.9811], ["O", 0.1766, 0.6144, 0.8645], ["O", 0.0478, 0.2203, 0.9407], ["O", 0.6087, 0.8501, 0.8728], ["Ta", 0.8428, 0.8681, 0.9327], ["O", 0.6713, 0.0509, 0.4929], ["O", 0.4529, 0.1489, 0.6132], ["O", 0.2127, 0.2294, 0.88], ["O", 0.4924, 0.4826, 0.8079], ["O", 0.1801, 0.8077, 0.931], ["Zn", 0.806, 0.5774, 0.8208], ["O", 0.0978, 0.6829, 0.587], ["O", 0.0726, 0.8164, 0.8639], ["O", 0.874, 0.8677, 0.4779], ["O", 0.3933, 0.8604, 0.8914], ["O", 0.985, 0.1295, 0.6504], ["O", 0.242, 0.0242, 0.7548], ["Zn", 0.487, 0.0516, 0.5685], ["Zn", 0.0552, 0.109, 0.8527], ["O", 0.992, 0.5967, 0.9124], ["Ta", 0.9354, 0.6312, 0.7034], ["O", 0.858, 0.892, 0.99], ["O", 0.7108, 0.9281, 0.9443], ["Zn", 0.6532, 0.1429, 0.5368], ["Ta", 0.7561, 0.7289, 0.5638], ["Zn", 0.403, 0.6092, 0.5636], ["O", 0.0714, 0.6675, 0.7178], ["O", 0.1102, 0.4614, 0.5234], ["O", 0.6934, 0.8754, 0.7936], ["Ta", 0.0852, 0.0281, 0.6421], ["O", 0.5581, 0.6166, 0.9678], ["O", 0.945, 0.3107, 0.6935], ["O", 0.123, 0.4598, 0.6374], ["O", 0.933, 0.7284, 0.659], ["Zn", 0.8178, 0.5346, 0.5319], ["O", 0.909, 0.9695, 0.9066], ["Zn", 0.4148, 0.5712, 0.9815], ["Zn", 0.3655, 0.729, 0.7748], ["O", 0.1916, 0.4846, 0.9443], ["O", 0.1427, 0.1509, 0.6031], ["Zn", 0.4264, 0.277, 0.5277], ["Zn", 0.1289, 0.8243, 0.5691], ["Ta", 0.5685, 0.8731, 0.7656], ["Zn", 0.2254, 0.3866, 0.757], ["O", 0.4149, 0.2591, 0.8543], ["O", 0.0404, 0.8876, 0.7559], ["O", 0.6966, 0.828, 0.5273], ["O", 0.4602, 0.9307, 0.6062], ["Zn", 0.3244, 0.7859, 0.9355], ["O", 0.9532, 0.7717, 0.9474], ["O", 0.1221, 0.0559, 0.8993], ["O", 0.9724, 0.309, 0.7779], ["Zn", 0.8534, 0.2036, 0.6588], ["O", 0.6475, 0.2872, 0.8872], ["O", 0.4125, 0.9921, 0.6811]]}, "definitions": "The barrier for holes is the channel's valence edge less the insulator's, and that for electrons is the insulator's conduction edge less the channel's. By our own rule, the glass's valence edge passes over one filled level for every 20 anions, which in oxides usually puts it 0.2 to 0.7 eV under the highest, and with nitrogen can put it further. Its conduction edge passes over up to as many empty levels that are spread over fewer than ten atoms.", "notes_on_the_results": {"caveats": ["The channel has next to no gap in this calculation, and any that the real one has would lower the barrier for electrons."]}, "run_times": ["r²SCAN and HSE06 on the channel's crystal in our DFT code (8 atoms): 59 s on 16 vCPUs (AMD EPYC).", "melt, quench and vibrations of the glass with PET-MAD, 6 runs (115 atoms): 2,824 to 3,117 s each on 4 vCPUs (AMD EPYC).", "r²SCAN relaxation of the glass in our DFT code, 6 runs (115 atoms): 147 to 1,244 s each on 16 vCPUs (AMD EPYC, Intel Xeon).", "levels of the glass in our DFT code, once with HSE06 and twice with dielectric-dependent PBE0, 6 runs (115 atoms): 307 to 850 s each on 16 vCPUs (AMD EPYC, Intel Xeon).", "melt and quench of the insulator on the channel with PET-MAD, 10 runs (307 atoms): 701 to 1,965 s each on 16 vCPUs (AMD EPYC, Intel Xeon).", "r²SCAN relaxation of the stack in our DFT code, 10 runs (307 atoms): 619 to 1,756 s each on 16 vCPUs (AMD EPYC, Intel Xeon)."]}